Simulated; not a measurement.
{"formula": "LaMnSi", "space_group": "P4/nmm", "property": "optical response and colour of a metal", "method": {"name": "r²SCAN", "program": "dft", "known_error": "In our tests on 21 metals, its reflectance near 633 nm missed the measured one by 4 percentage points in the median, but by 19 to 28 in copper, TiN and AuAl₂, and in an earlier test by 38 in VN."}, "notes": ["The spectrum is that of independent particles, without local fields or spin–orbit coupling. The free electrons' damping isn't calculated, but taken as 0.1 eV. The transitions between bands are smeared by 0.1 eV, and their lifetimes, which would smooth peaks and dips, are left out.", "A reflectance is a flat surface's at normal incidence, and the colour is that of its mirror reflection in daylight. They and ε are means over polarisations. The film is free-standing and has that mean ε, and the sunlight is AM1.5G. The sphere is far smaller than the wavelength, and a value for a range is a mean over photon energy.", "These are the figures of the magnetic order that is given, and can change much with that order. The plasma energy and colour can be far off if the moments are false. r²SCAN misplaces the f levels of La, so the transitions from or to them are unreliable.", "The lowest plasmon is taken as the first energy at which ε₁ rises through zero with an ε₂ under 2, or under 5 if that zero is sharp. The strongest peak of energy loss can lie far higher. Over 8 eV ε₁ often grazes zero, so the plasmon can be many eV wide, and another zero could have counted. Its energy hasn't been tested against measurement.", "The remaining notes are on the crystal's structure and ground state.", "r²SCAN can give a metal moments that are too large, or that the real one lacks, and can choose the wrong order.", "r²SCAN's large moments on Mn made several metals' volumes over 5% too large in our tests."], "structure": {"origin_choice": 2, "cell": {"a": 4.203, "c": 7.539}, "sites": [["La", "2c", 0.25, 0.25, 0.3302], ["Mn", "2a", 0.75, 0.25, 0], ["Si", "2c", 0.25, 0.25, 0.8067]], "relaxed_in": "r²SCAN", "starting_structure": "a calculated one from the Materials Project"}, "values": {"unscreened_plasma_energy_of_free_electrons_eV": 1.31, "least_unscreened_plasma_energy_over_polarisations_eV": 1.09, "polarisation_of_plasmon_and_onset": "across c", "lowest_plasmon_eV": 14.04, "interband_onset_eV": null, "reflectance_percent": {"450 nm": 47, "550 nm": 49, "633 nm": 48, "650 nm": 48}, "permittivity_at_633_nm": {"ε1": 7.2, "ε2": 19}, "interband_ε2": {"0.5 eV": 26, "0.75 eV": 29, "1 eV": 30, "1.25 eV": 20, "1.5 eV": 18, "2 eV": 19, "3 eV": 13, "5 eV": 8.5}, "colour_CIELAB": {"L*": 75, "a*": -1, "b*": 2, "C*": 2}, "sunlight_absorbed_by_an_opaque_piece_percent": 51, "daylight_through_a_10_nm_film_percent": 25, "width_of_hyperbolic_range_eV": 0.0, "absorption_of_a_small_sphere_in_water_um2_per_um3": {"400 to 700 nm": 15, "700 to 1350 nm": 5.2}, "mean_interband_ε2_from_800_to_2500_nm": 25}, "ground_state": {"method": "r²SCAN", "program": "dft", "energy_above_hull_meV_per_atom": 0, "magnetic_order": "antiferromagnetic"}, "notes_on_the_results": {"notes": ["The free electrons' plasma energy is 1.31 eV (1.4 across c and 1.1 along c). The plasmon is given for light polarised across c, where the crystal conducts best. That polarisation's ε₁ first rises through zero at 0.40 eV, but with an ε₂ of 37 that is too damped to count as a plasmon. The lowest zero that is sharp, or has little loss, is the plasmon at 14.04 eV.", "For light polarised across c, the ε₂ of the transitions between bands is already over 1 at 0.3 eV, the lowest energy that is looked at, so no onset is given. A clear window, in which it stays under 1 just above the plasmon, is looked for only where the plasmon lies under 5 eV.", "At 633 nm, depending on the polarisation, it reflects 50% across c and 45% along c, a contrast of 5 points.", "The absorption of a small sphere of it in water has no strong, clear peak between 0.5 and 5 eV, but rises to 56 μm² per μm³ by 5 eV. The sphere's plasmon needs ε₁ near −3.5 and a small ε₂.", "From 4.19 eV to 5.13 eV, ε₁ is negative for one polarisation and positive for another, and that is the widest of several such stretches. But to count as hyperbolic it has to be larger in size than ε₂ in both, and no such range is 0.05 eV wide. Within that stretch it comes nearest at 4.47 eV, where ε is 0.95 + 8.0i across c and −0.99 + 8.5i along c."]}, "run_times": {"this_property": ["r²SCAN single point with independent-particle optics (6 atoms, 648 k-points, 73 empty bands, spin-polarised): 30 min on 4 vCPUs (AMD EPYC)."]}}